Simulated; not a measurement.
{"formula": "Cs2AgAuCl6", "space_group": "I4/mmm", "property": "Bader charges", "method": {"name": "r²SCAN+rVV10, with Bader's analysis of the density", "program": "our DFT code", "known_error": "In our tests on over 100 crystals, our DFT code's and VASP's mean charges of an element differed by 0.01 e in the median, and by about 0.3 e at most, in perchlorates, where our DFT code's match a calculation with all the electrons."}, "notes": ["Sites are numbered by element in the order of the structure's list, and are given only where an element's atoms differ by 0.05 e or more.", "A Bader charge is not an oxidation state: in a salt it's usually smaller, and in an alloy it also counts how the atoms share the space.", "Our own script averages the atoms' charges, and gives any maximum of the density on a bond between two like atoms of a non-metal or metalloid to those atoms.", "The values leave out spin–orbit coupling.", "The remaining notes are on the crystal's structure and ground state.", "r²SCAN+rVV10 puts Cu's and Ag's filled d levels too high, so such a compound's gap is typically 1 to 2 eV too narrow, and can close."], "caution": "The crystal's structure or ground state is in some doubt; see the notes after the results.", "structure": {"cell": {"a": 7.199, "c": 10.977}, "sites": [["Cs", "4d", 0, 0.5, 0.25], ["Ag", "2a", 0, 0, 0], ["Au", "2b", 0, 0, 0.5], ["Cl", "4e", 0, 0, 0.2188], ["Cl", "8h", 0.2698, 0.2698, 0]], "relaxed_in": "r²SCAN+rVV10", "starting_structure": "a measured one from the Crystallography Open Database"}, "values": {"mean_charges_e": {"Cs": 0.88, "Ag": 0.69, "Au": 0.78, "Cl": -0.54}, "charges_of_unlike_sites_e": {"Cl1": -0.65, "Cl2": -0.49}, "mean_basin_volumes_Å3": {"Cs": 37.1, "Ag": 17.5, "Au": 18.6, "Cl": 29.0}}, "ground_state": {"method": "r²SCAN+rVV10", "program": "our DFT code", "energy_above_hull_meV_per_atom": 0, "magnetic_order": "none"}, "notes_on_the_results": {"notes": ["The remaining notes are on the crystal's structure and ground state.", "Its volume ends 5% smaller than in the measured structure from which it began, which is beyond the usual error.", "Learned potentials relaxed some other structures of this formula and put them higher, and DFT didn't calculate them, so one may still be lower."]}, "run_times": {"this_property": ["Our DFT code, r²SCAN+rVV10 single point with Bader charges (10 atoms, 128 k-points): 37 s on 4 vCPUs (Intel Xeon)."]}}